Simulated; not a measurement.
{"material": "amorphous Sb₂₆Ge₅Te₆₉", "nominal_atomic_percent": {"Ge": 5.0, "Sb": 26.0, "Te": 69.0}, "how_its_cells_were_made": "A learned potential (a NEP) cooled 6 melts of about 100 atoms (starting temperature 1200 K) at 0.7 to 6.3 K/ps, under 0.3 GPa, and another, PET-MAD, annealed them. VASP, in r²SCAN+rVV10 without spin, then relaxed each glass's atoms and volume at 0 K. The melts were cooled under a load, which was chosen to bring six trial glasses near their measured densities. So fast a quench leaves more disorder than a real glass has, and the composition may really crystallise or unmix.", "remarks": ["Some of these results are doubtful; see the notes after them."], "cell": "Number 3 of 5. One cell's values scatter about the glass's.", "atoms_in_the_cell": {"Ge": 5, "Sb": 26, "Te": 69}, "structure": {"method": "A learned potential's quench, last relaxed in r²SCAN+rVV10 by our DFT code.", "cubic_cell_side_angstrom": 15.164, "positions_angstrom": {"Ge": [[4.9, 4.11, 5.5], [9.12, 9.33, 7.87], [8.75, 13.47, 13.55], [10.13, 9.17, 3.83], [1.36, 7.3, 6.37]], "Sb": [[7.51, 6.43, 3.65], [6.17, 7.86, 6.74], [14.82, 10.06, 11.21], [1.83, 9.82, 3.34], [8.79, 3.9, 14.75], [7.19, 14.19, 8.8], [0.46, 14.56, 9.93], [11.69, 7.04, 11.78], [13.2, 4.03, 4.23], [8.36, 1.11, 12.37], [2.44, 3.12, 12.45], [11.84, 5.46, 7.8], [9.05, 12.97, 5.48], [3.25, 10.95, 15.16], [9.32, 12.08, 1.95], [9.84, 10.3, 11.87], [14.21, 3.89, 10.6], [1.44, 14.09, 5.21], [7.82, 2.84, 7.91], [8.4, 0.66, 2.21], [2.27, 3.73, 2.01], [14.09, 0.67, 13.92], [2.39, 14.51, 1.36], [0.92, 11.05, 7.5], [3.33, 11.68, 11.11], [9.7, 8.01, 15.1]], "Te": [[13.48, 8.58, 4.73], [11.21, 9.09, 9.61], [5.2, 2.04, 8.88], [3.92, 1.52, 2.66], [14.67, 12.65, 1.34], [0.43, 2.55, 4.41], [10.38, 6.59, 3.58], [14.59, 0.57, 7.55], [3.72, 6.61, 13.87], [10.81, 13.2, 11.88], [8.77, 6.68, 7.12], [1.87, 2.2, 9.76], [11.25, 3.13, 6.24], [0.51, 6.84, 3.93], [3.03, 5.75, 11.31], [11.59, 5.69, 14.57], [12.41, 2.36, 2.05], [6.93, 1.68, 15.16], [7.24, 6.46, 0.83], [10.74, 2.2, 13.38], [1.87, 5.17, 7.83], [12.06, 14.54, 7.81], [13.36, 0.76, 11.2], [7.24, 15.07, 5.97], [14.45, 6.85, 10.95], [4.76, 14.1, 12.15], [11.3, 4.22, 10.33], [11.66, 10.42, 2.13], [6.3, 8.99, 9.38], [6.66, 10.99, 5.6], [3.15, 9.19, 6.06], [4.2, 9.06, 1.9], [14.33, 8.43, 7.4], [12.03, 9.48, 13.45], [8.55, 7.56, 12.56], [7.97, 5.03, 9.81], [3.58, 5.57, 3.79], [7.03, 12.69, 11.51], [3.22, 12.45, 3.59], [4.58, 9.87, 12.92], [8.24, 10.96, 14.72], [14.62, 12.16, 5.19], [9.46, 12.51, 8.27], [5.33, 13.57, 0.11], [9.29, 1.04, 9.52], [11.57, 14.73, 5.16], [0.97, 12.22, 12.64], [7.63, 9.74, 3.21], [2.72, 13.39, 7.82], [13.33, 6.81, 1.26], [5.31, 11.44, 8.42], [1.99, 9.28, 9.78], [6.76, 3.46, 11.92], [7.22, 3.65, 4.37], [14.37, 4.21, 7.46], [9.9, 3.49, 2.23], [15.01, 3.79, 13.49], [14.99, 0.19, 2.68], [10.57, 14.5, 0.92], [11.04, 10.22, 6.03], [1.73, 0.24, 13.69], [0.56, 9.6, 0.49], [4.94, 5.5, 7.76], [4.03, 1.78, 6.33], [4.29, 4.16, 15.08], [13.89, 12.02, 9.27], [6.42, 13.72, 2.71], [13.19, 13.0, 14.12], [0.75, 6.79, 15.12]]}}, "density": {"method": "The volume that VASP's r²SCAN+rVV10 gave after the learned potential's quench.", "known_error": "It was about 4% under the measured density in 32 chalcogenide glasses and films.", "g_per_cm3": 5.87}, "thermal_conductivity": {"method": "Calculated by the harmonic theory of Allen and Feldman, in r²SCAN+rVV10 without spin, by our plane-wave PAW DFT code. That relaxed the cell's atoms again at its volume, to 0.003 eV/Å, and found its force constants by perturbation theory, at 300 eV and Γ. They were interpolated to 4×4×4 wavevectors. The long-ranged forces of the Born charges are left out in this cell, where the filled and empty levels at that k-point, which may be a defect's, lie within 0.5 eV, and the levels there are smeared by 0.05 eV. A mode's diffusivity sums its couplings to the others by the heat flux, and we gave that sum's delta function a Gaussian's standard deviation of 0.26 meV, which is four spacings of the lower half of the modes. The modes have Bose–Einstein statistics, and the structure is frozen at every temperature. Anharmonicity, the long free paths of sound waves, any electrons' heat and a film's interfaces are left out.", "known_error": "It usually reads low, and it failed its check on changes. For about 35 chalcogenide glasses and films at room temperature, it gave a median of about 0.75 of the measured value, and 0.6 to 1.15 for eight in ten. Most bulk selenides read about 0.7, as did Ge₂Sb₂Te₅, the best-measured film, while one laboratory's films and two Te-rich glasses mostly read high. It followed the changes among bulk Ge–Ga–Se glasses, but among like tellurides it did worse than assuming none. Other temperatures are unchecked, and many such glasses soften or crystallise below 600 K.", "cautions": ["Some of these results are doubtful; see the notes after them."], "at_300_k_w_per_m_k": 0.16, "along_x_y_and_z_at_300_k_w_per_m_k": [0.151, 0.174, 0.156], "by_temperature_w_per_m_k": {"100 K": 0.152, "150 K": 0.157, "200 K": 0.159, "250 K": 0.16, "300 K": 0.16, "400 K": 0.161, "500 K": 0.161, "600 K": 0.161}, "notes_on_the_results": {"cautions": ["In this cell, some interpolated modes away from Γ are imaginary, and are left out."]}}, "notes_on_the_results": {"remarks": ["4 of the 6 melts showed Bragg peaks at first, and ended amorphous only when cooled again, faster.", "1 of the 6 melts ended with crystallites or stacked layers, and is left out."]}, "run_times": ["r²SCAN+rVV10 relaxation, perturbation theory and Allen–Feldman sums in our DFT code (100 atoms): 3,083 s on 16 vCPUs (AMD EPYC)."]}